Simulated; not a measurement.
{"formula": "InAl3P4", "space_group": "P-43m", "property": "a dopant's or impurity's charge states, levels and formation energy", "of": {"defect": "Ag on Al's site"}, "series": ["Guests on Al's site in InAl3P4 (P-43m)", "Ag on Al's site in different crystals"], "results": {"r²SCAN": {"method": {"name": "r²SCAN supercell at one k-point, searched from several starting structures in PBEsol, corrected for its size, and set against HSE06's band edges, with the energies of the states that are stable or nearly so from a larger supercell of 96 atoms", "program": "VASP 6.6.1 for the supercells and the alignment of the band edges, and our DFT code for the host's permittivities, gap in HSE06 and competing phases, with our own scripts for the search, the relaxations and the size correction", "known_error": "As it's run here, against 33 measured levels of 4d and 5d metals on a site (21 in Si or Ge), this method was 0.18 eV off on average, or 14% of the gap (35% at worst), and mostly too high, where guessing mid-gap is 26% off. Any that it didn't find in the gap (5) count as at its edge. That passed our mark. The tests of the method as it's run here weren't blind: the calculation, and our rules for which values count, were refined after results on those cases had been seen, though nothing was fitted to them. Localised holes have come out as much as 0.8 eV too deep, which for Zn in Ga₂O₃ was 108% of the measured depth. Formation energies were checked only for 8 interstitial 3d metals in Si, and were 0.43 eV (16%) from measured ones on average, and mostly too low.", "formation_energies": "They are VASP's, all raised by 0.01 eV, which is our DFT code's difference from it on single points at a charge of −2, each with its own elements. That is because VASP's PAW files here are lighter."}, "values": {"host_band_gap_in_HSE06_eV": 2.4, "stable_charges": [1, 0, -1, -2], "transition_levels": [{"charges": "+1/0", "above_valence_band_eV": 0.33, "below_conduction_band_eV": 2.08}, {"charges": "0/-1", "above_valence_band_eV": null, "below_conduction_band_eV": null}, {"charges": "-1/-2", "rests_on": "the carrier's orbital in the distorted cell without it, which avoids self-interaction", "above_valence_band_eV": 1.39, "below_conduction_band_eV": 1.01, "kind": "hole localised at the defect"}], "formation_energy_with_fermi_level_at_valence_band_top_eV": {"+1": 1.71, "0": 2.04, "-1": 2.9, "-2": 4.29}, "formation_energy_with_fermi_level_in_mid_gap_eV": 1.7, "growth_for_these_energies": {"favours_the_defect": "most", "chemical_potentials_from_elements_at_0_K_eV": {"Ag": 0.0, "Al": -1.42}, "in_equilibrium_with": ["the phases into which the crystal would decompose, in its place", "elemental Ag", "solid Ag₃P₁₁ from the Materials Project", "solid AlP from the Materials Project"]}, "unpaired_electrons": {"+1": 1, "0": null, "-1": 1, "-2": 0}, "further_charges_may_be_stable": true}, "bader_charges": {"method": "Bader's partition of r²SCAN's density in our DFT code, on VASP's structures and spins, in units of e. They are usually much smaller than formal charges.", "by_the_cell's_charge": {"+1": {"guest": 0.21, "atom_that_it_replaces": 2.2, "nearest_neighbours": [{"element": "P", "count": 4, "mean_charge": -1.33, "in_the_perfect_crystal": -1.89}]}, "0": {"guest": 0.2, "atom_that_it_replaces": 2.2, "nearest_neighbours": [{"element": "P", "count": 4, "mean_charge": -1.43, "in_the_perfect_crystal": -1.89}]}, "−2": {"guest": 0.13, "atom_that_it_replaces": 2.2, "nearest_neighbours": [{"element": "P", "count": 4, "mean_charge": -1.64, "in_the_perfect_crystal": -1.89}]}}}, "second_code": {"method": "Our DFT code repeated the stable states in r²SCAN as single points on VASP's structures and spins, with its own PAW files and its own energies of the elements. It then searched each for a lower electronic state, with the spin free and the atoms held. The structures, the band edges, any change in a larger supercell and any hydrogen-like estimate are taken from the first calculation, so those aren't checked. For a localised carrier only the closed shell at its structure was repeated, since its energy is taken from that.", "levels_above_valence_band": {"(+1/0)": {"VASP_eV": 0.33, "dft_eV": 0.33, "difference_as_percent_of_the_gap": 0.3}, "(−1/−2)": {"VASP_eV": 1.39, "dft_eV": 1.38, "difference_as_percent_of_the_gap": -0.6}}, "formation_energy_from_the_elements_in_mid_gap": {"VASP_eV": 3.11, "dft_eV": 3.12, "difference_as_percent": 0.2}, "search_by_charge": {"+1": "It found no state more than 0.05 eV lower.", "0": "It found no state more than 0.05 eV lower.", "−2": "It found no state more than 0.05 eV lower."}}}, "HSE06": {"method": {"name": "HSE06 supercell at one k-point, with the atoms relaxed from where r²SCAN left them after a search in PBEsol, and corrected for its size, with r²SCAN's changes of energy in a larger supercell of 96 atoms", "program": "Our DFT code, after the semilocal runs in VASP 6.6.1, with our own scripts for the search, the relaxations and the size correction", "known_error": "As it's run here, against 33 measured levels of 4d and 5d metals on a site (21 in Si or Ge), this method was 0.12 eV off on average, or 10% of the gap (32% at worst), and mostly too high, where guessing mid-gap is 26% off. Any that it didn't find in the gap (6) count as at its edge. That passed our mark. The tests of the method as it's run here weren't blind: the calculation, and our rules for which values count, were refined after results on those cases had been seen, though nothing was fitted to them. It usually binds a localised hole less deeply than the study in r²SCAN does."}, "values": {"host_band_gap_eV": 2.4, "stable_charges": [1, 0, -1, -2], "transition_levels": [{"charges": "+1/0", "above_valence_band_eV": 0.15, "below_conduction_band_eV": 2.26}, {"charges": "0/-1", "above_valence_band_eV": 0.76, "below_conduction_band_eV": 1.64}, {"charges": "-1/-2", "above_valence_band_eV": 1.22, "below_conduction_band_eV": 1.18}], "capture_of_a_carrier": {"charge_before": -1, "captures": "electron", "zero_phonon_line_eV": 1.18, "relaxation_energy_eV": 0.17, "mean_phonon_energy_meV": 35, "huang_rhys_factor": 4.9, "classical_barrier_to_nonradiative_capture_eV": 1.47, "emission_peak_if_radiative_eV": 1.01, "emission_width_at_300_K_eV": 0.24}}}, "DD-RSH-CAM": {"method": {"name": "DD-RSH-CAM supercell at one k-point, with the atoms relaxed from where r²SCAN left them after a search in PBEsol, and corrected for its size, with r²SCAN's changes of energy in a larger supercell of 96 atoms", "program": "Our DFT code, after the semilocal runs in VASP 6.6.1, with our own scripts for the search, the relaxations and the size correction", "known_error": "As it's run here, against 31 measured levels of 4d and 5d metals on a site (21 in Si or Ge), this method was 0.17 eV off on average, or 13% of the gap (32% at worst), and mostly too high, where guessing mid-gap is 25% off. Any that it didn't find in the gap (6) count as at its edge. That passed our mark. It gave no value for 2 more. The tests of the method as it's run here weren't blind: the calculation, and our rules for which values count, were refined after results on those cases had been seen, though nothing was fitted to them. Localised holes have come out over 1 eV too deep, which for Li in MgO is over 150% of the measured depth."}, "values": {"host_band_gap_eV": 2.55, "stable_charges": [1, 0, -1, -2], "transition_levels": [{"charges": "+1/0", "above_valence_band_eV": 0.23, "below_conduction_band_eV": 2.32}, {"charges": "0/-1", "above_valence_band_eV": 0.87, "below_conduction_band_eV": 1.68}, {"charges": "-1/-2", "above_valence_band_eV": 1.29, "below_conduction_band_eV": 1.26}]}}}, "formation_energy_from_the_elements_in_mid_gap": {"about": "The guest comes from its element at 0 K, and any atom that it replaces returns to its own, so no compound limits their chemical potentials. The Fermi level is in the middle of HSE06's gap, and each method has its own lowest charge there. The elements have r²SCAN's structures and magnetic orders in each method, but for weak moments and moves worth under 0.05 eV, and any change that r²SCAN found in a larger supercell is added in each. Unless it's noted otherwise, the r²SCAN and rev-vdW-DF2 values are VASP's, shifted by our DFT code's difference from it on single points in r²SCAN. The HSE06 value comes from the same code and supercells as its levels, with no dispersion forces. The rev-vdW-DF2 value comes from single points in VASP on r²SCAN's structures and spins, at each charge within 0.5 eV of the lowest in r²SCAN. HSE06's and rev-vdW-DF2's formation energies haven't been checked against measurements.", "r²SCAN": {"program": "VASP, shifted towards our DFT code", "charge": -1, "energy_eV": 3.12}, "HSE06": {"program": "our DFT code", "charge": -1, "energy_eV": 3.21, "by_charge_with_fermi_level_at_valence_band_top_eV": {"+1": 3.5, "0": 3.65, "−1": 4.41, "−2": 5.63}}, "rev-vdW-DF2": {"no_value": "In r²SCAN the state in mid-gap has a localised carrier that this functional isn't expected to hold, so it wasn't run."}, "agreement": {"on_the_sign": "they agree", "spread_eV": 0.09, "spread_as_percent_of_the_mean_size": 3}}, "explaining_quantities": {"about": "These are for the first supercell, and the charges that came out stable, except those whose energy is only an estimate. Each functional relaxes from the last one's structure, and stops once it's predicted to gain under 8 meV more (16 in r²SCAN, after its first step), so distances may be a few hundredths of an Å off its own minimum, or still the last one's. One k-point can split bonds that should be equal, by as much as 6% for a soft centre in a narrow gap, and so a splitting of that size doesn't show a real distortion. A guest's move off its site may be false too. Orbitals are Kohn–Sham ones at the supercell's one k-point, which misses the band edges, and count from that functional's own valence-band top with no correction for the cell's charge, so they aren't transition levels. The nearest atoms needn't all be bonded.", "host_band_edges_on_r²SCAN's_structure_with_the_mean_potentials_aligned": {"r²SCAN": {"valence_band_top_eV": 0.0, "conduction_band_bottom_eV": 2.06}, "HSE06": {"valence_band_top_eV": -0.28, "conduction_band_bottom_eV": 2.12}}, "host_static_permittivity_in_r²SCAN_principal_values": [10.2, 10.2, 10.2], "r²SCAN": {"moments_and_shares": "within VASP's atomic spheres", "nearest_atoms_of_the_replaced_atom_Å": {"P": [2.38, 2.38, 2.38, 2.38]}, "by_charge": {"+1": {"nearest_atoms_Å": {"P": [2.45, 2.45, 2.5, 2.5]}, "guest_off_its_site_Å": 0.09, "largest_move_of_a_host_atom_Å": 0.18, "the_cell's_moment_μB": 1, "moment_on_the_guest_μB": 0.1, "highest_filled_orbital": {"eV": -0.13, "percent_on_the_guest": 18}, "lowest_empty_orbital": {"eV": 0.08, "percent_on_the_guest": 24}}, "0": {"is_settled": false, "nearest_atoms_Å": {"P": [2.47, 2.48, 2.49, 2.49]}, "guest_off_its_site_Å": 0.03, "largest_move_of_a_host_atom_Å": 0.14, "the_cell's_moment_μB": 2, "moment_on_the_guest_μB": 0.24, "highest_filled_orbital": {"eV": 0.02, "percent_on_the_guest": 24}, "lowest_empty_orbital": {"eV": 0.48, "percent_on_the_guest": 26}}, "-1": {"nearest_atoms_Å": {"P": [2.47, 2.47, 2.49, 2.49]}, "guest_off_its_site_Å": 0.01, "largest_move_of_a_host_atom_Å": 0.13, "percent_of_the_trapped_carrier_on_the_guest": 34}, "-2": {"nearest_atoms_Å": {"P": [2.48, 2.48, 2.48, 2.49]}, "guest_off_its_site_Å": 0.01, "largest_move_of_a_host_atom_Å": 0.1, "the_cell's_moment_μB": 0, "highest_filled_orbital": {"eV": 0.66, "percent_on_the_guest": 33}, "lowest_empty_orbital": {"eV": 2.57, "percent_on_the_guest": 2}}}}, "HSE06": {"moments_and_shares": "Hirshfeld's and Voronoi's, in our DFT code", "nearest_atoms_of_the_replaced_atom_Å": {"P": [2.38, 2.38, 2.38, 2.38]}, "by_charge": {"+1": {"nearest_atoms_Å": {"P": [2.45, 2.45, 2.51, 2.51]}, "guest_off_its_site_Å": 0.1, "largest_move_of_a_host_atom_Å": 0.21, "the_cell's_moment_μB": 1, "moment_on_the_guest_μB": 0.14, "highest_filled_orbital": {"eV": -0.17, "percent_on_the_guest": 10}, "lowest_empty_orbital": {"eV": 0.37, "percent_on_the_guest": 15}}, "0": {"nearest_atoms_Å": {"P": [2.48, 2.48, 2.5, 2.5]}, "guest_off_its_site_Å": 0.03, "largest_move_of_a_host_atom_Å": 0.15, "the_cell's_moment_μB": 2, "moment_on_the_guest_μB": 0.32, "highest_filled_orbital": {"eV": -0.06, "percent_on_the_guest": 12}, "lowest_empty_orbital": {"eV": 0.84, "percent_on_the_guest": 16}}, "-1": {"nearest_atoms_Å": {"P": [2.48, 2.48, 2.48, 2.49]}, "guest_off_its_site_Å": 0.01, "largest_move_of_a_host_atom_Å": 0.13, "the_cell's_moment_μB": 1, "moment_on_the_guest_μB": 0.19, "highest_filled_orbital": {"eV": 0.38, "percent_on_the_guest": 14}, "lowest_empty_orbital": {"eV": 1.0, "percent_on_the_guest": 18}}, "-2": {"nearest_atoms_Å": {"P": [2.48, 2.48, 2.49, 2.49]}, "guest_off_its_site_Å": 0.01, "largest_move_of_a_host_atom_Å": 0.11, "the_cell's_moment_μB": 0, "highest_filled_orbital": {"eV": 0.56, "percent_on_the_guest": 18}, "lowest_empty_orbital": {"eV": 2.94, "percent_on_the_guest": 1}}}}, "DD-RSH-CAM": {"moments_and_shares": "Hirshfeld's and Voronoi's, in our DFT code", "nearest_atoms_of_the_replaced_atom_Å": {"P": [2.38, 2.38, 2.38, 2.38]}, "by_charge": {"+1": {"nearest_atoms_Å": {"P": [2.46, 2.46, 2.52, 2.53]}, "guest_off_its_site_Å": 0.11, "largest_move_of_a_host_atom_Å": 0.22, "the_cell's_moment_μB": 1, "moment_on_the_guest_μB": 0.12, "highest_filled_orbital": {"eV": -0.18, "percent_on_the_guest": 9}, "lowest_empty_orbital": {"eV": 0.57, "percent_on_the_guest": 13}}, "0": {"nearest_atoms_Å": {"P": [2.49, 2.5, 2.51, 2.51]}, "guest_off_its_site_Å": 0.02, "largest_move_of_a_host_atom_Å": 0.16, "the_cell's_moment_μB": 2, "moment_on_the_guest_μB": 0.29, "highest_filled_orbital": {"eV": -0.09, "percent_on_the_guest": 11}, "lowest_empty_orbital": {"eV": 1.05, "percent_on_the_guest": 14}}, "-1": {"nearest_atoms_Å": {"P": [2.49, 2.49, 2.5, 2.5]}, "guest_off_its_site_Å": 0.01, "largest_move_of_a_host_atom_Å": 0.15, "the_cell's_moment_μB": 1, "moment_on_the_guest_μB": 0.17, "highest_filled_orbital": {"eV": 0.38, "percent_on_the_guest": 13}, "lowest_empty_orbital": {"percent_on_the_guest": 16}}, "-2": {"nearest_atoms_Å": {"P": [2.49, 2.5, 2.5, 2.51]}, "guest_off_its_site_Å": 0.01, "largest_move_of_a_host_atom_Å": 0.12, "the_cell's_moment_μB": 0, "highest_filled_orbital": {"eV": 0.53, "percent_on_the_guest": 15}, "lowest_empty_orbital": {"eV": 3.1, "percent_on_the_guest": 1}}}}}, "structure": {"host": {"relaxed_in": "r²SCAN", "relaxed_by": "our DFT code", "cell": {"a": 5.579}, "sites": [["In", "1a", 0, 0, 0], ["Al", "3c", 0, 0.5, 0.5], ["P", "4e", 0.261, 0.261, 0.261]], "starting_structure": "an ordered model of a disordered alloy, made by putting other elements into a structure from the Materials Project or the Crystallography Open Database and relaxing it with the learned potential PET-OMat"}, "defect_in_r²SCAN": {"supercell_vectors_Å": [[-5.579, -5.579, 5.579], [-5.579, 5.579, 5.579], [-5.579, 0.0, -11.159]], "the_16_nearest_atoms_from_the_guest_by_charge_Å": {"+1": [["P", 1.62, -1.19, -1.39], ["P", -1.62, -1.19, 1.4], ["P", -1.58, 1.39, -1.35], ["P", 1.59, 1.39, 1.35], ["In", -0.03, -2.61, -2.73], ["In", 0.04, -2.61, 2.73], ["Al", -2.85, -2.67, -0.01], ["Al", 2.86, -2.67, 0.01], ["In", -0.01, 2.81, -2.74], ["In", 0.02, 2.82, 2.74], ["Al", -2.87, 0.06, -2.82], ["Al", 2.88, 0.06, 2.83], ["Al", -2.83, 2.88, 0.04], ["Al", 2.83, 2.88, -0.04], ["Al", -2.89, 0.13, 2.86], ["Al", 2.9, 0.12, -2.86]], "0, not settled": [["P", 1.59, -1.32, -1.36], ["P", -1.59, -1.33, 1.37], ["P", -1.59, 1.38, -1.34], ["P", 1.59, 1.38, 1.34], ["In", -0.01, -2.71, -2.73], ["In", 0.02, -2.72, 2.73], ["In", -0.01, 2.77, -2.74], ["In", 0.02, 2.77, 2.74], ["Al", -2.85, -2.78, 0.01], ["Al", 2.86, -2.78, -0.01], ["Al", -2.85, 0.02, -2.79], ["Al", 2.85, 0.01, 2.8], ["Al", 2.85, 0.03, -2.8], ["Al", -2.85, 0.03, 2.81], ["Al", -2.84, 2.84, 0.02], ["Al", 2.84, 2.84, -0.02]], "-1": [["P", 1.56, -1.33, -1.38], ["P", 1.57, 1.31, 1.39], ["P", -1.57, 1.33, -1.4], ["P", -1.56, -1.33, 1.41], ["In", 0.02, 2.73, 2.75], ["In", 0.02, -2.75, -2.75], ["In", -0.05, 2.75, -2.77], ["In", -0.04, -2.76, 2.77], ["Al", 2.8, 2.76, 0.02], ["Al", -2.8, 2.77, -0.02], ["Al", -2.81, -2.77, 0.05], ["Al", 2.81, -2.78, -0.02], ["Al", -2.83, 0.02, -2.82], ["Al", 2.85, -0.02, -2.82], ["Al", 2.83, 0.0, 2.84], ["Al", -2.86, -0.04, 2.82]], "-2": [["P", 1.53, -1.39, -1.37], ["P", -1.52, -1.39, 1.38], ["P", -1.53, 1.39, -1.38], ["P", 1.54, 1.38, 1.38], ["In", -0.02, 2.77, -2.76], ["In", 0.04, 2.77, 2.77], ["In", 0.05, -2.78, -2.77], ["In", -0.04, -2.79, 2.77], ["Al", 2.8, -0.05, -2.77], ["Al", -2.79, 0.04, -2.78], ["Al", -2.8, -0.05, 2.78], ["Al", -2.79, 2.79, -0.03], ["Al", 2.8, 2.79, 0.04], ["Al", 2.8, 0.04, 2.79], ["Al", -2.8, -2.8, 0.06], ["Al", 2.81, -2.8, -0.05]]}}}, "notes": {"on all the methods": ["Charges from +4 to −4 were calculated, in a supercell of 48 atoms whose images lie 9.7 Å apart. There, at one mean-value k-point, away from Γ, VASP relaxed 46 defect structures with PBEsol, and then, with r²SCAN, the best at each charge that the defect held. A relaxation stops, often at its first step in the second functional, once it is predicted to gain under 4 meV more in the first or 8 meV in the second (16 after its first step), and that gain is counted. One that runs out of steps may have up to 50 meV left. The size correction (after Kumagai and Oba) uses a static permittivity of 10.2. Of the structures in PBEsol, 16 began from random distortions, at charges of +1, 0, −1 and −2. Where PBEsol left other forms near the best there, the lowest few were relaxed in r²SCAN too. That stage found no clearly lower state that is counted.", "Only the nearest neighbours are listed, so longer bonds may be left out.", "Every value leaves out spin–orbit coupling, which in r²SCAN narrows the host's gap by 0.04 eV (2%).", "The host was relaxed with its symmetry kept. On a coarser k-mesh that both codes took, VASP's gap with the supercell's PAW files differs from our DFT code's in HSE06 by +0.001 eV (+0.1%), and in DD-RSH-CAM by +0.004 eV (+0.1%).", "DD-RSH-CAM's share of exact exchange comes from the electronic permittivity in r²SCAN, and wasn't made self-consistent. Fitted to the screening in the random-phase approximation on r²SCAN's bands, its inverse range is 1.23 Å⁻¹.", "The search can still miss a lower structure. In 91 settled defects of a random sample, twelve further random starting structures at each charge that they held lowered the least energy at some Fermi level by over 0.1 eV in 11, in r²SCAN's first supercell. The median of those falls was 0.4 eV (17% of the gap), and the largest 1.9 eV. Counting unstable charges too, 27 of 424 states fell by over 0.1 eV. This record's values include no such further random structures.", "To scale any error here, 0.1 eV is 4.2% of this crystal's gap in HSE06. The tests and other runs of ours that the methods' notes cite mostly used earlier builds of the programs."], "on r²SCAN": ["At a charge of +2, HSE06's search found another spin lower, by up to 0.24 eV. That may not have been run or counted in r²SCAN, so its energy there may be too high, and a level wrong or missing.", "Aligned by the mean electrostatic potential, HSE06's valence-band top lies 0.28 eV below r²SCAN's, and its conduction-band bottom 0.06 eV above r²SCAN's, whose gap is 2.06 eV with the supercell's settings. Unless it is said below, a deep level stays put while those edges move, so its depth changes by that edge's shift.", "With r²SCAN, VASP also relaxed the states that are stable or nearly so in a larger supercell, of 96 atoms whose images lie 13.7 Å apart, and corrected them likewise. That changed their energies by −0.17 eV at +1, −0.03 eV at 0, +0.01 eV at −1, −0.01 eV at −1 with the hole trapped and +0.01 eV at −2. The results include those changes, while the structures and the relaxation that follows a capture are the first cell's. Any other charge takes the change of the nearest one that was repeated without a trapped carrier. Counting from the valence-band top, the first cell alone gave (+1/0) at 0.19 eV; (0/−1) unsettled at 0.85 eV; (−1/−2) at 1.36 eV. A still larger cell might move (+1/0) by up to as much again, either way.", "The level (0/−1) isn't settled, since if the localised hole comes out too deep, it comes out too near the valence band. The crossing (0/−2) doesn't depend on that, and lies 1.13 eV above the valence-band top. At the level (−1/−2) the hole is localised on a single Ag (one with 4 P neighbours). Its energy is taken from the orbital that it empties, in the distorted cell with that orbital filled, since r²SCAN would spread it out, and moves with the valence-band top from r²SCAN to HSE06.", "At a charge of −2, it has 4 P at 2.48 Å, where Al had 4 P at 2.38 Å. At a charge of 0, with two unpaired electrons and 75% of the atoms' spin on one Ag and four P, it has 4 P at 2.49 Å, where Al had 4 P at 2.38 Å. At a charge of +1, with one unpaired electron and 71% of the atoms' spin on four P and one Ag, it has 4 P at 2.45 to 2.50 Å, where Al had 4 P at 2.38 Å. At a charge of −1 the defect has the localised hole. 34% of its orbital is on one Ag, with 40% in all on four P nearby. The Ag's 4 bonds to P, of 2.48 Å, change by between −0.02 and +0.01 Å.", "These energies put the crystal 12 meV per atom above its competing phases of other formulas, which is within the functional's error, so it is taken as level with them, which narrows the chemical potentials' range or fixes them.", "The following capture's numbers are only for information, and aren't settled, since the carrier is loosely trapped, and in an earlier test in GaN such a one's emission came out 0.8 eV too low, or 23% of its gap. At a charge of −1 the defect can capture an electron from the conduction-band bottom, which frees 1.01 eV. The atoms then move, by 1.5 amu^½ Å in mass-weighted distance, and give 0.16 eV to phonons, so the emission peaks at 0.85 eV. Of that relaxation, 0.06 eV is the correction for the cell's size, mostly for the ions' polarisation beyond it. The motion and its forces are only those within the cell. By the forces that set off that motion, the phonons' mean energy is 36 meV, and so the Huang–Rhys factor is 4.4. That makes the band 0.18 eV wide at half its height in the cold, and 0.23 eV at 300 K. The two states' parabolas cross 1.2 eV up, which is the classical barrier to capture without light. Any error in HSE06's gap passes into these energies.", "Where Ag has a partly filled d or f shell, its levels are less sure, since r²SCAN misplaces such a shell. The spin isn't settled, since in the first supercell, with no unpaired electrons the charge of 0 lies only about 0.08 eV higher than with two.", "These numbers aren't settled, and are only for information. With the Fermi level at the valence-band top, the formation energy came out at 2.77 eV at a charge of +3. Counted from the valence-band top, the runs put the level (0/−1) at 0.86 eV.", "With the Fermi level at the valence-band top, the formation energy is 3.92 eV at a charge of +4. By these runs that charge is never stable, and in a larger cell the defect may not keep it.", "With the Fermi level less than 0.26 eV below the conduction-band bottom its energy is below zero, so it would form until it had pushed the Fermi level back.", "At a charge of +2, where it isn't stable, the last carriers may be the band's own, which only so small a cell holds near the defect. In GaN, two holes that spread as far over their neighbours as this one still came out about 0.2 eV too deep, or 6% of its gap, in the larger supercell. The charge −1 is stable by only 0.26 eV, which is within this method's error, so it may not be stable at all. HSE06 often makes so wide a gap too narrow, by a few tenths of an eV or, in the widest, by over 2 eV, so levels may lie further from one edge or both than is given, and one just inside the true gap may be missed. The edges' error also passes into the formation energies of charged states, and of those with a shallow or localised carrier.", "The chemical potentials rest on energies at 0 K in r²SCAN, by our DFT code, of the elements, the host and any competing phases, each relaxed within its symmetry and searched for lower magnetic states in small cells. Those phases were picked from lists of known and predicted crystals by earlier calculations and learned potentials' estimates, so one may have been missed. Unmeasured cells that seem to be only the host with a little of the guest weren't counted."], "on HSE06": ["Our DFT code then relaxed the perfect cell and nine of the defect's structures in HSE06, on the same lattice. The perfect cell's atoms moved by up to 0.01 Å, which gained 0.00 eV, and the defect's structures were given the same moves beforehand. The valence-band top and the gap of 2.40 eV are HSE06's by our DFT code for the crystal's own cell, whose atoms were relaxed likewise, but on a k-mesh and with its symmetry kept. That hardly changed the gap.", "At each structure's end our DFT code searched for a lower electronic state, with the net spin free. The atoms were held in that search, so it can miss a state that is lower only once they have moved. At a charge of +2 the state that counts is that search's, with no net spin, and lies 0.24 eV below the state with two unpaired electrons from which the search began, which is part of its gain on relaxing.", "With r²SCAN, VASP also relaxed the states that are stable or nearly so in a larger supercell, of 96 atoms whose images lie 13.7 Å apart, and corrected them likewise. That changed their energies by −0.17 eV at +1, −0.03 eV at 0, −0.01 eV at −1 and +0.01 eV at −2. HSE06 wasn't run in that cell, and its energies at those charges are given the same changes. A still larger cell might move a level by up to as much again, either way. Any other charge takes the change of the nearest one that was repeated without a trapped carrier. Where its own hole is spread and not trapped, that state takes the change of the one without it.", "As the Fermi level rises through the gap, the defect's charge goes from +1 to 0, then −1, then −2. (+1/0) lies 0.15 eV above the valence-band top and 2.26 eV below the conduction-band bottom. (0/−1) lies 0.76 eV above the valence-band top and 1.64 eV below the conduction-band bottom. (−1/−2) lies 1.22 eV above the valence-band top and 1.18 eV below the conduction-band bottom.", "Counting from the valence-band top, the study from r²SCAN's energies, in the same gap, has (+1/0) at 0.33 eV; (0/−1) unsettled at 0.86 eV; (−1/−2) at 1.39 eV. That study's energy at a charge of −1 isn't plain r²SCAN's, whose self-interaction tends to spread a carrier. The trapped hole's energy is taken from its orbital, as calculated in the same structure without that carrier.", "At a charge of −2, it has 4 P at 2.49 Å, where Al had 4 P at 2.38 Å. At a charge of −1, with one unpaired electron and 69% of the atoms' spin on one Ag and four P, it has 4 P at 2.48 Å, where Al had 4 P at 2.38 Å. At a charge of 0, with two unpaired electrons and 68% of the atoms' spin on one Ag and four P, it has 4 P at 2.49 Å, where Al had 4 P at 2.38 Å. At a charge of +1, with one unpaired electron and 63% of the atoms' spin on three P and one Ag, it has 4 P at 2.45 to 2.51 Å, where Al had 4 P at 2.38 Å.", "The defect's own relaxation in HSE06 gained 0.02 eV at +4, 0.01 eV at +3, 0.25 eV at +2, 0.01 eV at +1, 0.01 eV at 0, 0.00 eV at −1 and 0.00 eV at −2. With self-interaction taken out, the study in r²SCAN traps a hole 1.39 eV from the valence-band top, at a charge of −1. Methods can differ by half an eV or more on such a carrier, even on one structure.", "At a charge of −1 the defect can capture an electron from the conduction-band bottom, which frees 1.18 eV. The atoms then move, by 1.8 amu^½ Å in mass-weighted distance, and give 0.17 eV to phonons, so the emission peaks at 1.01 eV. Of that relaxation, 0.06 eV is the correction for the cell's size, mostly for the ions' polarisation beyond it. The motion and its forces are only those within the cell. By the forces that set off that motion, the phonons' mean energy is 35 meV, and so the Huang–Rhys factor is 4.9. That makes the band 0.18 eV wide at half its height in the cold, and 0.24 eV at 300 K. The two states' parabolas cross 1.5 eV up, which is the classical barrier to capture without light. Any error in HSE06's gap passes into these energies. Stiff modes rule the phonons' mean energy, so the Huang–Rhys factor is a lower bound. This isn't the light of a transition within Ag's own d or f shells, which wasn't calculated. This hybrid's light, as it's calculated here, wasn't checked against measurement.", "Where Ag has a partly filled d or f shell, its levels are less sure, since its starting structures and spins come from semilocal functionals, and a hybrid too can misplace such a shell.", "HSE06 often makes so wide a gap too narrow, by a few tenths of an eV or, in the widest, by over 2 eV, so levels may lie further from one edge or both than is given, and one just inside the true gap may be missed."], "on DD-RSH-CAM": ["Our DFT code then relaxed the perfect cell and nine of the defect's structures in DD-RSH-CAM, on the same lattice. The perfect cell's atoms hardly moved. The valence-band top and the gap of 2.55 eV are DD-RSH-CAM's by our DFT code for the crystal's own cell, whose atoms were relaxed likewise, but on a k-mesh and with its symmetry kept. That hardly changed the gap. DD-RSH-CAM's share of exact exchange falls from 100% at short range to 13% at long range, which is the inverse of the crystal's electronic permittivity, and is half way between at 0.4 Å.", "At each structure's end our DFT code searched for a lower electronic state, with the net spin free. The atoms were held in that search, so it can miss a state that is lower only once they have moved. At a charge of +2 the state that counts is that search's, with no net spin, and lies 0.20 eV below the state with two unpaired electrons from which the search began, which is part of its gain on relaxing.", "With r²SCAN, VASP also relaxed the states that are stable or nearly so in a larger supercell, of 96 atoms whose images lie 13.7 Å apart, and corrected them likewise. That changed their energies by −0.17 eV at +1, −0.03 eV at 0, −0.01 eV at −1 and +0.01 eV at −2. DD-RSH-CAM wasn't run in that cell, and its energies at those charges are given the same changes. A still larger cell might move a level by up to as much again, either way. Any other charge takes the change of the nearest one that was repeated without a trapped carrier. Where its own hole is spread and not trapped, that state takes the change of the one without it.", "Counting from the valence-band top, the study from r²SCAN's energies, in HSE06's gap of 2.4 eV, has (+1/0) at 0.33 eV; (0/−1) unsettled at 0.86 eV; (−1/−2) at 1.39 eV. That puts (+1/0) 2.08 eV and (−1/−2) 1.01 eV below HSE06's conduction-band bottom. That study's energy at a charge of −1 isn't plain r²SCAN's, whose self-interaction tends to spread a carrier. The trapped hole's energy is taken from its orbital, as calculated in the same structure without that carrier.", "At a charge of −2, it has 4 P at 2.50 Å, where Al had 4 P at 2.38 Å. At a charge of −1, with one unpaired electron and 62% of the atoms' spin on three P and one Ag, it has 4 P at 2.50 Å, where Al had 4 P at 2.38 Å. At a charge of 0, with two unpaired electrons and 68% of the atoms' spin on one Ag and four P, it has 4 P at 2.50 Å, where Al had 4 P at 2.38 Å. At a charge of +1, with one unpaired electron and 65% of the atoms' spin on three P and one Ag, it has 4 P at 2.46 to 2.53 Å, where Al had 4 P at 2.38 Å.", "The defect's own relaxation in DD-RSH-CAM gained 0.03 eV at +4, 0.02 eV at +3, 0.24 eV at +2, 0.01 eV at +1, 0.01 eV at 0, 0.01 eV at −1 and 0.01 eV at −2. With self-interaction taken out, the study in r²SCAN traps a hole 1.39 eV from the valence-band top, at a charge of −1. Methods can differ by half an eV or more on such a carrier, even on one structure.", "Of that relaxation, 0.06 eV is the correction for the cell's size, mostly for the ions' polarisation beyond it. The motion and its forces are only those within the cell. By the forces that set off that motion, the phonons' mean energy is 34 meV, and so the Huang–Rhys factor is 5.3. That makes the band 0.19 eV wide at half its height in the cold, and 0.24 eV at 300 K. The two states' parabolas cross 1.6 eV up, which is the classical barrier to capture without light. Any error in DD-RSH-CAM's gap passes into these energies. Stiff modes rule the phonons' mean energy, so the Huang–Rhys factor is a lower bound. This isn't the light of a transition within Ag's own d or f shells, which wasn't calculated. This hybrid's light, as it's calculated here, wasn't checked against measurement.", "Where Ag has a partly filled d or f shell, its levels are less sure, since its starting structures and spins come from semilocal functionals, and a hybrid too can misplace such a shell."]}, "run_times": ["HSE06 single point, with a search for lower states, in our DFT code (48 atoms): 66 s on 8 vCPUs (AMD EPYC).", "HSE06 relaxation, with a search for lower states, in our DFT code (48 atoms): 46 s on 8 vCPUs (AMD EPYC).", "HSE06 band edges of the host in our DFT code (8 atoms): 6 s on 16 vCPUs (AMD EPYC).", "HSE06 relaxation of the host's own cell in our DFT code (8 atoms): 13 s on 8 vCPUs (AMD EPYC).", "HSE06 band edges of the host in our DFT code (8 atoms): 20 s on 8 vCPUs (Intel Xeon).", "HSE06 relaxation, with a search for lower states, in our DFT code, 9 runs (48 atoms): 13 to 28 s each on one H200.", "DD-RSH-CAM single point, with a search for lower states, in our DFT code (48 atoms): 91 s on 8 vCPUs (AMD EPYC).", "DD-RSH-CAM relaxation, with a search for lower states, in our DFT code (48 atoms): 46 s on 8 vCPUs (AMD EPYC).", "DD-RSH-CAM band edges of the host in our DFT code (8 atoms): 7 s on 16 vCPUs (AMD EPYC).", "DD-RSH-CAM relaxation of the host's own cell in our DFT code (8 atoms): 36 s on 8 vCPUs (Intel Xeon).", "DD-RSH-CAM band edges of the host in our DFT code (8 atoms): 10 s on 8 vCPUs (AMD EPYC).", "DD-RSH-CAM relaxation, with a search for lower states, in our DFT code, 8 runs (48 atoms): 19 to 48 s each on one H200.", "DD-RSH-CAM relaxation, with a search for lower states, in our DFT code (48 atoms): 49 s on one H100.", "HSE06 single point, with a search for lower states, in our DFT code (48 atoms): 8 s on one H200.", "DD-RSH-CAM single point, with a search for lower states, in our DFT code (48 atoms): 17 s on one H200.", "HSE06 single point of a reference in our DFT code, 2 runs (1 atoms): 9 s each on 8 vCPUs (AMD EPYC).", "r²SCAN single point, with a search for lower states, in our DFT code, 5 runs (48 atoms): 22 to 69 s each on 8 vCPUs (AMD EPYC).", "r²SCAN single point of a reference in our DFT code, 2 runs (1 atoms): 3 to 5 s each on 8 vCPUs (AMD EPYC)."]}